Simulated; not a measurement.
{"formula": "Rh7IrPt4", "space_group": "P-3m1", "property": "electric field gradients and quadrupole couplings", "method": {"name": "r²SCAN", "program": "our DFT code", "known_error": "In our tests on 74 crystals, none a known magnet or with a U, 83 quadrupole couplings lay typically 10% from the measured ones, but small ones can be far off, and in four salts with nearly degenerate d orbitals Fe's Mössbauer splittings were mostly 1.6 to 3 times too large."}, "notes": ["The gradients are for atoms at rest. Vzz is the tensor's principal value of largest size. A coupling is the size of eQVzz/h, for the isotope's tabulated quadrupole moment Q (Stone, IAEA, INDC(NDS)-0833, 2021). A site's number counts its element's sites in the structure's order. The gradients are calculated with harder PAW data than usual, which can change the gradients at elements other than Ir by about a tenth.", "Spin–orbit coupling is left out, which can move the gradients at and beside Ir and Pt. In our tests it moved some heavy elements' by next to nothing, and Bi's in Bi₂Se₃ by over half.", "The gradient at Ir is less sure than the known error says. In our repeats of gradients over 0.3 × 10²¹ V/m² that passed our other checks, our DFT code's and VASP's sizes differed by over a quarter at 17 of 48 sites of Ni and 12 of 44 of Ir, against 4% of all others."], "caution": "Some of these results are doubtful; see the notes after them.", "values": {"sites": {"Rh1": {"Vzz_1e21_V_per_m2": -2.86, "asymmetry": 0.0}, "Rh2": {"Vzz_1e21_V_per_m2": 0.35, "asymmetry": 0.0}, "Rh3": {"Vzz_1e21_V_per_m2": 0.48, "asymmetry": 0.0}, "Rh4": {"Vzz_1e21_V_per_m2": null}}}, "structure": {"cell": {"a": 2.724, "c": 26.71}, "sites": [["Rh", "1a", 0, 0, 0], ["Rh", "2c", 0, 0, 0.2486], ["Rh", "2d", "1/3", "2/3", 0.1689], ["Rh", "2d", "1/3", "2/3", 0.4191], ["Ir", "1b", 0, 0, 0.5], ["Pt", "2d", "1/3", "2/3", 0.6663], ["Pt", "2d", "1/3", "2/3", 0.9158]], "relaxed_in": "r²SCAN", "starting_structure": "a calculated one from the Alexandria database"}, "ground_state": {"method": "r²SCAN", "program": "our DFT code", "energy_above_hull_meV_per_atom": 21, "magnetic_order": "ferromagnetic", "kind_of_order_is_decided_in_this_method": false}, "notes_on_the_results": {"notes": ["The run for the nuclei lost most of the crystal's weak moments, so its values aren't those of the magnetic state.", "In 10²¹ V/m², Vzz comes out as −0.28 (asymmetry 0.00) at Rh4. That isn't given as a value, since it changes much with the k-points.", "At Ir, a coarser mesh of k-points changes the gradient by 7%.", "By Löwdin's projections, Ir's d orbitals hold 7.80 electrons, and dxy + dx²−y² − (dxz + dyz)/2 − dz² is +0.02, with z along the axis of Vzz. These counts move charge from anions to cations, so they compare only between sites with like neighbours, and to about 0.03 electron. A positive imbalance makes Vzz more positive, but uneven p orbitals, which aren't counted, often outweigh it.", "The gradient at Pt1 and Pt2 is what is left of large parts that cancel. In our repeats of gradients over 0.3 × 10²¹ V/m² that passed our other checks, our DFT code's and VASP's sizes differed by over a quarter at 3 of 36 sites of Pd and 12 of 55 of Pt.", "At Rh1, Rh2, Rh3, Pt1 and Pt2, a coarser mesh of k-points may change the gradient by up to a quarter, or by 0.04 × 10²¹ V/m² where it is small.", "The remaining notes are on the crystal's structure and ground state.", "The magnetic order is undecided, since the lowest states are too close to rank with confidence. DFT often gives a metal weak moments that the real one lacks, so this one's may not be real."]}, "run_times": {"this_property": ["Our DFT code, r²SCAN single point with electric field gradients, 2 runs (12 atoms, spin-polarised, 800 eV cutoff): 80 s (648 k-points) and 9.4 min (1,152 k-points) on 16 vCPUs.", "Our DFT code, r²SCAN single point (12 atoms, 648 k-points, spin-polarised): 53 s on 16 vCPUs (AMD EPYC).", "Together these used 3.1 vCPU-hours."]}}